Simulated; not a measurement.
{"formula": "La2O3", "space_group": "Ia-3", "property": "a dopant's or impurity's charge states, levels and formation energy", "of": {"defect": "interstitial Si"}, "series": ["Guests between the atoms in La2O3 (Ia-3)", "Si between the atoms in different crystals"], "results": {"r²SCAN": {"method": {"name": "r²SCAN supercell at one k-point, searched from several starting structures in PBEsol, with more supplied afterwards, corrected for its size, and set against HSE06's band edges, with the energies of the states that are stable or nearly so from a larger supercell of 160 atoms", "program": "VASP 6.6.1 for the supercells and the alignment of the band edges, and our DFT code for the host's permittivities, gap in HSE06 and competing phases, with our own scripts for the search, the relaxations and the size correction", "known_error": "As it's run here, against 10 measured levels of interstitials (all in Si or Ge), this method was 0.08 eV off on average, or 7% of the gap (18% at worst), where guessing mid-gap is 27% off. Any that it didn't find in the gap (2) count as at its edge. That passed our mark. The tests of the method as it's run here weren't blind: the calculation, and our rules for which values count, were refined after results on those cases had been seen, though nothing was fitted to them. Formation energies were checked only for 8 interstitial 3d metals in Si, and were 0.43 eV (16%) from measured ones on average, and mostly too low.", "formation_energies": "They are VASP's, all lowered by 0.11 eV, which is our DFT code's difference from it on single points at a charge of +4, each with its own elements. That is because VASP's PAW files here are lighter."}, "values": {"host_band_gap_in_HSE06_eV": 4.92, "stable_charges": [4, 3], "further_charges_may_be_stable": true, "transition_levels": [{"charges": "+4/+3", "above_valence_band_eV": null, "below_conduction_band_eV": null}], "formation_energy_with_fermi_level_at_valence_band_top_eV": {"+4": -11.42, "+3": null}, "formation_energy_with_fermi_level_in_mid_gap_eV": -1.57, "growth_for_these_energies": {"favours_the_defect": "most", "chemical_potentials_from_elements_at_0_K_eV": {"Si": -0.28}, "in_equilibrium_with": ["solid La₆Si₁₁ (structure by analogy)", "solid La₄SiO₈ (structure by analogy)"]}, "unpaired_electrons": {"+4": 0, "+3": 1}}, "bader_charges": {"method": "Bader's partition of r²SCAN's density in our DFT code, on VASP's structures and spins, in units of e. They are usually much smaller than formal charges.", "by_the_cell's_charge": {"+4": {"guest": 3.29, "nearest_neighbours": [{"element": "O", "count": 4, "mean_charge": -1.59, "in_the_perfect_crystal": -1.4}]}, "+2": {"guest": 1.9, "nearest_neighbours": [{"element": "O", "count": 3, "mean_charge": -1.58, "in_the_perfect_crystal": -1.4}]}, "0": {"guest": 0.64, "nearest_neighbours": [{"element": "O", "count": 2, "mean_charge": -1.57, "in_the_perfect_crystal": -1.4}]}, "−2": {"guest": -0.48, "nearest_neighbours": [{"element": "O", "count": 1, "mean_charge": -1.54, "in_the_perfect_crystal": -1.4}]}}}, "second_code": {"method": "Our DFT code repeated the stable states in r²SCAN as single points on VASP's structures and spins, with its own PAW files and its own energies of the elements. It then searched each for a lower electronic state, with the spin free and the atoms held. The structures, the band edges, any change in a larger supercell and any hydrogen-like estimate are taken from the first calculation, so those aren't checked. For a localised carrier only the closed shell at its structure was repeated, since its energy is taken from that.", "formation_energy_from_the_elements_in_mid_gap": {"VASP_eV": -1.74, "dft_eV": -1.85, "difference_as_percent": -6.4}, "search_by_charge": {"+4": "It found no state more than 0.05 eV lower.", "+2": "It found no state more than 0.05 eV lower.", "0": "It found no state more than 0.05 eV lower.", "−2": "It found no state more than 0.05 eV lower."}}}, "HSE06": {"method": {"name": "HSE06 supercell at one k-point, with the atoms relaxed from where r²SCAN left them after a search in PBEsol, and from the structures that were supplied afterwards, and corrected for its size, with r²SCAN's changes of energy in a larger supercell of 160 atoms", "program": "Our DFT code, after the semilocal runs in VASP 6.6.1, with our own scripts for the search, the relaxations and the size correction", "known_error": "As it's run here, against 9 measured levels of interstitials (all in Si or Ge), this method was 0.13 eV off on average, or 12% of the gap (28% at worst), where guessing mid-gap is 26% off. Any that it didn't find in the gap (2) count as at its edge. That missed our pass mark, since it lacked over a fifth of the levels. It gave no value for 1 more. The tests of the method as it's run here weren't blind: the calculation, and our rules for which values count, were refined after results on those cases had been seen, though nothing was fitted to them."}, "values": {"host_band_gap_eV": 4.94, "stable_charges": null, "transition_levels": [{"charges": "+4/+3", "above_valence_band_eV": null, "below_conduction_band_eV": null}, {"charges": "+3/+2", "above_valence_band_eV": null, "below_conduction_band_eV": null}, {"charges": "+2/0", "above_valence_band_eV": null, "below_conduction_band_eV": null}, {"charges": "0/-2", "above_valence_band_eV": null, "below_conduction_band_eV": null}]}}, "DD-RSH-CAM": {"method": {"name": "DD-RSH-CAM supercell at one k-point, with the atoms relaxed from where r²SCAN left them after a search in PBEsol, and from the structures that were supplied afterwards, and corrected for its size, with r²SCAN's changes of energy in a larger supercell of 160 atoms", "program": "Our DFT code, after the semilocal runs in VASP 6.6.1, with our own scripts for the search, the relaxations and the size correction", "known_error": "As it's run here, against 9 measured levels of interstitials (all in Si or Ge), this method was 0.23 eV off on average, or 20% of the gap (54% at worst), and mostly too high, where guessing mid-gap is 26% off. Any that it didn't find in the gap (2) count as at its edge. That missed our pass mark, since it lacked over a fifth of the levels. It gave no value for 1 more. The tests of the method as it's run here weren't blind: the calculation, and our rules for which values count, were refined after results on those cases had been seen, though nothing was fitted to them."}, "values": {"host_band_gap_eV": 6.22, "stable_charges": null, "transition_levels": [{"charges": "+4/+3", "above_valence_band_eV": null, "below_conduction_band_eV": null}, {"charges": "+3/+2", "above_valence_band_eV": null, "below_conduction_band_eV": null}, {"charges": "+2/0", "above_valence_band_eV": null, "below_conduction_band_eV": null}, {"charges": "0/-2", "above_valence_band_eV": null, "below_conduction_band_eV": null}]}}}, "agreement": "This defect has settled charges or levels only in r²SCAN, so no other functional confirms them.", "formation_energy_from_the_elements_in_mid_gap": {"about": "The guest comes from its element at 0 K, and any atom that it replaces returns to its own, so no compound limits their chemical potentials. The Fermi level is in the middle of HSE06's gap, and each method has its own lowest charge there. The elements have r²SCAN's structures and magnetic orders in each method, but for weak moments and moves worth under 0.05 eV, and any change that r²SCAN found in a larger supercell is added in each. Unless it's noted otherwise, the r²SCAN and rev-vdW-DF2 values are VASP's, shifted by our DFT code's difference from it on single points in r²SCAN. The HSE06 value comes from the same code and supercells as its levels, with no dispersion forces. The rev-vdW-DF2 value comes from single points in VASP on r²SCAN's structures and spins, at each charge within 0.5 eV of the lowest in r²SCAN. HSE06's and rev-vdW-DF2's formation energies haven't been checked against measurements.", "r²SCAN": {"program": "VASP, shifted towards our DFT code", "charge": 4, "energy_eV": -1.85}, "HSE06": {"program": "our DFT code", "charge": 4, "energy_eV": -2.24, "by_charge_with_fermi_level_at_valence_band_top_eV": {"+4": -12.13}}, "rev-vdW-DF2": {"program": "VASP, shifted towards our DFT code", "charge": 4, "energy_eV": -0.91}, "agreement": {"on_the_sign": "they agree", "spread_eV": 1.33, "spread_as_percent_of_the_mean_size": 80}}, "explaining_quantities": {"about": "These are for the first supercell, and the charges that came out stable, except those whose energy is only an estimate. Each functional relaxes from the last one's structure, and stops once it's predicted to gain under 8 meV more (16 in r²SCAN, after its first step), so distances may be a few hundredths of an Å off its own minimum, or still the last one's. One k-point can split bonds that should be equal, by as much as 6% for a soft centre in a narrow gap, and so a splitting of that size doesn't show a real distortion. A guest's move off its site may be false too. Orbitals are Kohn–Sham ones at the supercell's one k-point, which misses the band edges, and count from that functional's own valence-band top with no correction for the cell's charge, so they aren't transition levels. The nearest atoms needn't all be bonded.", "host_band_edges_on_r²SCAN's_structure_with_the_mean_potentials_aligned": {"r²SCAN": {"valence_band_top_eV": 0.0, "conduction_band_bottom_eV": 3.9}, "HSE06": {"valence_band_top_eV": -0.68, "conduction_band_bottom_eV": 4.25}}, "host_static_permittivity_in_r²SCAN_principal_values": [17.3, 17.3, 17.3], "r²SCAN": {"moments_and_shares": "within VASP's atomic spheres", "by_charge": {"+4": {"nearest_atoms_Å": {"O": [1.64, 1.64, 1.64, 1.64]}, "largest_move_of_a_host_atom_Å": 1.05, "the_cell's_moment_μB": 0, "highest_filled_orbital": {"eV": -0.12, "percent_on_the_guest": 0}, "lowest_empty_orbital": {"eV": 3.7, "percent_on_the_guest": 1}}, "+3": {"is_settled": false, "nearest_atoms_Å": {"O": [1.63, 1.64, 1.64, 1.64]}, "largest_move_of_a_host_atom_Å": 1.14, "percent_of_the_trapped_carrier_on_the_guest": 0}, "+2": {"is_settled": false, "nearest_atoms_Å": {"O": [1.7, 1.7, 1.72, 3.03]}, "largest_move_of_a_host_atom_Å": 0.89, "the_cell's_moment_μB": 0, "highest_filled_orbital": {"eV": 1.56, "percent_on_the_guest": 29}, "lowest_empty_orbital": {"eV": 3.92, "percent_on_the_guest": 0}}, "0": {"is_settled": false, "nearest_atoms_Å": {"O": [1.76, 1.76], "La": [2.82, 2.88]}, "largest_move_of_a_host_atom_Å": 0.51, "the_cell's_moment_μB": 0, "highest_filled_orbital": {"eV": 2.61, "percent_on_the_guest": 27}, "lowest_empty_orbital": {"eV": 4.17, "percent_on_the_guest": 1}}, "-2": {"is_settled": false, "nearest_atoms_Å": {"O": [1.76], "La": [2.68, 2.74, 2.76]}, "largest_move_of_a_host_atom_Å": 2.17, "the_cell's_moment_μB": 0, "highest_filled_orbital": {"eV": 2.62, "percent_on_the_guest": 27}, "lowest_empty_orbital": {"eV": 4.14, "percent_on_the_guest": 0}}}}, "HSE06": {"moments_and_shares": "Hirshfeld's and Voronoi's, in our DFT code", "by_charge": {"+4": {"is_settled": false, "nearest_atoms_Å": {"O": [1.63, 1.63, 1.64, 1.64]}, "largest_move_of_a_host_atom_Å": 1.05, "the_cell's_moment_μB": 0, "highest_filled_orbital": {"eV": -0.12, "percent_on_the_guest": 0}, "lowest_empty_orbital": {"eV": 4.75, "percent_on_the_guest": 1}}, "+3": {"is_settled": false, "nearest_atoms_Å": {"O": [1.62, 1.63, 1.64, 1.64]}, "largest_move_of_a_host_atom_Å": 1.15, "the_cell's_moment_μB": 1, "moment_on_the_guest_μB": 0.0, "highest_filled_orbital": {"eV": 3.6, "percent_on_the_guest": 0}, "lowest_empty_orbital": {"eV": 4.83, "percent_on_the_guest": 1}}, "+2": {"is_settled": false, "nearest_atoms_Å": {"O": [1.69, 1.69, 1.7], "La": [3.02]}, "largest_move_of_a_host_atom_Å": 0.92, "the_cell's_moment_μB": 0, "highest_filled_orbital": {"eV": 1.89, "percent_on_the_guest": 41}, "lowest_empty_orbital": {"eV": 4.97, "percent_on_the_guest": 1}}, "0": {"is_settled": false, "nearest_atoms_Å": {"O": [1.75, 1.75], "La": [2.79, 2.88]}, "largest_move_of_a_host_atom_Å": 0.51, "the_cell's_moment_μB": 0, "highest_filled_orbital": {"eV": 3.03, "percent_on_the_guest": 42}, "lowest_empty_orbital": {"eV": 5.23, "percent_on_the_guest": 2}}, "-2": {"is_settled": false, "nearest_atoms_Å": {"O": [1.76], "La": [2.68, 2.74, 2.76]}, "largest_move_of_a_host_atom_Å": 2.17, "the_cell's_moment_μB": 0, "highest_filled_orbital": {"eV": 3.05, "percent_on_the_guest": 43}, "lowest_empty_orbital": {"eV": 5.19, "percent_on_the_guest": 1}}}}, "DD-RSH-CAM": {"moments_and_shares": "Hirshfeld's and Voronoi's, in our DFT code", "by_charge": {"+4": {"is_settled": false, "nearest_atoms_Å": {"O": [1.62, 1.62, 1.62, 1.62]}, "largest_move_of_a_host_atom_Å": 1.08, "the_cell's_moment_μB": 0, "highest_filled_orbital": {"eV": -0.12, "percent_on_the_guest": 0}, "lowest_empty_orbital": {"eV": 6.0, "percent_on_the_guest": 1}}, "+3": {"is_settled": false, "nearest_atoms_Å": {"O": [1.61, 1.62, 1.62, 1.62]}, "largest_move_of_a_host_atom_Å": 1.17, "the_cell's_moment_μB": 1, "moment_on_the_guest_μB": 0.0, "highest_filled_orbital": {"eV": 4.09, "percent_on_the_guest": 0}, "lowest_empty_orbital": {"eV": 6.09, "percent_on_the_guest": 0}}, "+2": {"is_settled": false, "nearest_atoms_Å": {"O": [1.67, 1.67, 1.67], "La": [3.03]}, "largest_move_of_a_host_atom_Å": 0.96, "the_cell's_moment_μB": 0, "highest_filled_orbital": {"eV": 2.36, "percent_on_the_guest": 44}, "lowest_empty_orbital": {"eV": 6.25, "percent_on_the_guest": 1}}, "0": {"is_settled": false, "nearest_atoms_Å": {"O": [1.72, 1.72], "La": [2.78, 2.9]}, "largest_move_of_a_host_atom_Å": 0.55, "the_cell's_moment_μB": 0, "highest_filled_orbital": {"eV": 3.61, "percent_on_the_guest": 42}, "lowest_empty_orbital": {"eV": 6.54, "percent_on_the_guest": 2}}, "-2": {"is_settled": false, "nearest_atoms_Å": {"O": [1.73], "La": [2.68, 2.74, 2.76]}, "largest_move_of_a_host_atom_Å": 2.16, "the_cell's_moment_μB": 0, "highest_filled_orbital": {"eV": 3.54, "percent_on_the_guest": 44}, "lowest_empty_orbital": {"eV": 6.49, "percent_on_the_guest": 1}}}}}, "structure": {"host": {"relaxed_in": "r²SCAN", "relaxed_by": "our DFT code", "cell": {"a": 11.379}, "sites": [["La", "8a", 0, 0, 0], ["La", "24d", 0.2789, 0, 0.25], ["O", "48e", 0.102, 0.1393, 0.6285]], "starting_structure": "a calculated one from the Materials Project"}, "defect_in_r²SCAN": {"supercell_vectors_Å": [[0.0, 0.0, -11.379], [0.0, 11.379, 0.0], [11.379, 0.0, 0.0]], "the_16_nearest_atoms_from_the_guest_by_charge_Å": {"+4": [["O", 0.91, -0.93, -0.99], ["O", 0.91, 0.93, 0.99], ["O", -0.9, -1.0, 0.94], ["O", -0.9, 1.0, -0.94], ["La", 3.06, 0.0, 0.0], ["O", -2.1, -1.53, -1.66], ["O", -2.1, 1.53, 1.66], ["La", -3.1, 0.0, 0.0], ["La", -0.52, -3.09, -0.37], ["La", -0.52, 3.09, 0.37], ["La", -0.56, -0.16, -3.1], ["La", -0.56, 0.16, 3.1], ["O", 3.75, 1.47, -1.71], ["O", 3.75, -1.47, 1.71], ["O", 1.06, 1.38, -4.02], ["O", 1.06, -1.38, 4.02]], "+3, not settled": [["O", -0.87, -1.0, 0.95], ["O", 0.92, -0.93, -0.99], ["O", -0.94, 0.98, -0.93], ["O", 0.9, 0.94, 0.99], ["La", 3.04, -0.03, 0.04], ["O", -2.14, 1.46, 1.72], ["O", -2.12, -1.57, -1.65], ["La", -3.12, -0.12, 0.07], ["La", -0.59, -0.2, -3.07], ["La", -0.57, 3.05, 0.41], ["La", -0.6, 0.07, 3.12], ["La", -0.6, -3.14, -0.28], ["O", 1.04, 1.34, -3.98], ["O", 0.6, 4.08, -1.35], ["O", 3.75, 1.42, -1.68], ["O", 3.69, -1.51, 1.76]], "+2, not settled": [["O", 0.99, 0.86, 1.08], ["O", 0.99, -1.02, -0.93], ["O", -0.88, -1.08, 1.01], ["O", -2.05, 1.61, 1.56], ["La", -3.02, 0.25, -0.22], ["O", -2.06, -1.34, -1.79], ["La", -0.6, 0.22, -2.99], ["La", 3.06, 0.08, -0.09], ["La", -0.58, 3.02, 0.09], ["La", -0.51, -3.0, -0.47], ["La", -0.56, 0.25, 3.03], ["O", -1.91, 2.06, -1.66], ["O", 1.08, -1.3, 3.97], ["O", 0.64, -4.08, 1.26], ["O", 3.79, -1.38, 1.62], ["O", 3.66, 1.58, -1.83]], "0, not settled": [["O", 0.81, -0.52, -1.47], ["O", 0.81, 1.43, 0.62], ["La", 2.81, 0.18, -0.15], ["La", -0.94, 0.06, 2.72], ["La", -0.95, -2.72, -0.4], ["O", -2.23, -1.63, 1.29], ["La", -0.93, 0.28, -3.02], ["La", -0.93, 3.07, 0.06], ["La", -3.32, 0.18, -0.17], ["O", -2.46, 1.65, 1.54], ["O", -2.45, -1.29, -1.9], ["O", -2.15, 1.99, -1.68], ["O", 3.41, -1.31, 1.6], ["O", 0.7, -1.28, 3.9], ["O", 0.25, -4.0, 1.21], ["O", 3.38, 1.7, -1.93]], "-2, not settled": [["O", 0.63, -0.82, 1.42], ["La", -1.09, 0.6, -2.37], ["La", 2.56, 0.62, 0.75], ["La", -1.13, -2.5, 0.33], ["O", 0.73, 1.89, 1.97], ["O", -2.8, -0.95, -1.26], ["O", -2.27, -1.22, 1.96], ["La", -0.77, 0.4, 3.17], ["O", -2.26, 2.32, -0.96], ["La", -0.84, 3.23, 0.78], ["La", -3.4, 0.52, 0.5], ["La", 1.85, -1.93, -2.26], ["O", 3.57, -1.04, -0.78], ["O", -2.44, 1.96, 2.2], ["O", 0.2, -1.04, -3.74], ["O", 0.59, -3.67, -1.14]]}}}, "notes": {"on all the methods": ["Charges from +4 to −2 were calculated, in a supercell of 80 atoms whose images lie 11.4 Å apart. There, at one mean-value k-point, away from Γ, VASP relaxed 92 defect structures with PBEsol, and then, with r²SCAN, the best at each charge that the defect held. A relaxation stops, often at its first step in the second functional, once it is predicted to gain under 4 meV more in the first or 8 meV in the second (16 after its first step), and that gain is counted. One that runs out of steps may have up to 50 meV left. The size correction (after Kumagai and Oba) uses a static permittivity of 17.3. Of the structures in PBEsol, 60 began from random places, at charges of +4, +3, +2, +1 and 0. Where PBEsol left other forms near the best there, the lowest few were relaxed in r²SCAN too. Last, ten in PBEsol began from the best structure of a nearby charge. That stage found no clearly lower state that is counted. Since the first supercell's size can decide between close structures, one more of them, at a charge of +2, was relaxed in r²SCAN in a larger one too. No clearly lower state came of that. After all that, two more structures were supplied, since other runs of ours suggested a lower state or a further stable charge. At −1 and −2 there were two that we had reached by relaxations, at this charge or others, from a structure that our searches by DFT had found for another guest in this crystal. Each was relaxed in r²SCAN in the first supercell and, if it was sound there, in the larger one, which decides. At −1 and −2 it gave the only state that the defect holds by itself in r²SCAN. This study's search in PBEsol hadn't reached −1 and −2. Each form that we had reached so was also tried in PBEsol at any nearby charge where it seemed promising, and only the best were supplied.", "But for what was supplied, only its likeliest places and some random ones were calculated, so a lower one may have been missed.", "A guest that takes a host atom's site, and leaves that atom between the others, can count as this defect too, but the search often misses such forms. The values aren't compared with those of the two as separate defects, which may cost less.", "Only the nearest neighbours are listed, so longer bonds may be left out.", "Every value leaves out spin–orbit coupling, which in r²SCAN hardly changes the host's gap.", "The host was relaxed with its symmetry kept. On a coarser k-mesh that both codes took, VASP's gap with the supercell's PAW files differs from our DFT code's in HSE06 by +0.018 eV (+0.4%), and in DD-RSH-CAM by −0.001 eV (+0.0%).", "DD-RSH-CAM's share of exact exchange comes from the electronic permittivity in r²SCAN, and wasn't made self-consistent. Fitted to the screening in the random-phase approximation on r²SCAN's bands, its inverse range is 1.35 Å⁻¹.", "The search can still miss a lower structure. In 91 settled defects of a random sample, twelve further random starting structures at each charge that they held lowered the least energy at some Fermi level by over 0.1 eV in 11, in r²SCAN's first supercell. The median of those falls was 0.4 eV (17% of the gap), and the largest 1.9 eV. Counting unstable charges too, 27 of 424 states fell by over 0.1 eV. This record's values include no such further random structures.", "To scale any error here, 0.1 eV is 2% of this crystal's gap in HSE06. The tests and other runs of ours that the methods' notes cite mostly used earlier builds of the programs."], "on r²SCAN": ["Aligned by the mean electrostatic potential, HSE06's valence-band top lies 0.67 eV below r²SCAN's, and its conduction-band bottom 0.35 eV above r²SCAN's, whose gap is 3.90 eV with the supercell's settings. Unless it is said below, a deep level stays put while those edges move, so its depth changes by that edge's shift.", "With r²SCAN, VASP also relaxed the states that are stable or nearly so in a larger supercell, of 160 atoms whose images lie 16.1 Å apart, and corrected them likewise. That changed their energies by +0.02 eV at +4, −0.01 eV at +3 with the electron trapped, +0.03 eV at +2, −0.01 eV at +1, −0.04 eV at 0, −0.02 eV at −1 and −0.04 eV at −2. One more state was run in that cell, but at a charge of +3 in a form that isn't r²SCAN's stable one, not every run there finished and came to rest, so its energy is less sure. The results include those changes, while the structures and the relaxation that follows a capture are the first cell's. Any other charge takes the change of the nearest one that was repeated without a trapped carrier. Counting from the valence-band top, the first cell alone gave (+4/+2) at 3.47 eV; (+2/0) at 3.83 eV; (0/−2) at 4.23 eV. Not all of that is settled.", "At a charge of +2, it has 3 O at 1.71 Å, and one O atom has moved 0.9 Å towards it. At a charge of +4, it has 4 O at 1.64 Å, and 2 O atoms have moved 1.0 Å towards it. At a charge of 0, it has 2 O at 1.76 Å. At a charge of −2, it has 1 O at 1.76 Å, and one O atom has moved 2.2 Å off its site. At a charge of +3 the defect has the localised electron. 25% of its orbital is on one La, with 42% in all on three more La, up to 4.4 Å away. The first La's 5 bonds to O, of 2.29 to 2.49 Å, change by between −0.03 and +0.08 Å.", "From its element at 0 K, whatever else that would form, it costs 0.28 eV less.", "The following capture's numbers are only for information, and aren't settled, since the energy of one of its two charges isn't. At a charge of +3 the defect can capture a hole from the valence-band top, which frees 3.44 eV. The atoms then move, by 2.8 amu^½ Å in mass-weighted distance, and give 0.75 eV to phonons, so the emission peaks at 2.70 eV. Of that relaxation, 0.29 eV is the correction for the cell's size, mostly for the ions' polarisation beyond it. The motion and its forces are only those within the cell. By the forces that set off that motion, the phonons' mean energy is 48 meV, and so the Huang–Rhys factor is 16. That makes the band 0.45 eV wide at half its height in the cold, and 0.52 eV at 300 K. The two states' parabolas cross 2.4 eV up, which is the classical barrier to capture without light. Any error in HSE06's gap passes into these energies.", "Much of the conduction-band bottom lies on La, whose 4f levels r²SCAN misplaces, so the defect's levels are less sure than usual. The study stops at a charge of −2, though the defect may have room for more electrons. So a level may be missing, and the formation energy too high where the Fermi level is high.", "At a charge of +3 the electron settles on La, whose empty 4f levels r²SCAN puts too low, so that charge's energy and levels aren't settled. Whether a charge more negative than +3 is stable isn't known, since that turns on an energy that this method can't give.", "These numbers aren't settled, and are only for information. With the Fermi level at the valence-band top, the formation energy came out at −7.98 eV at a charge of +3, −4.47 eV at +2, −0.43 eV at +1, 3.11 eV at 0, 7.44 eV at −1 and 11.58 eV at −2. A localised carrier's energy is from an orbital of the distorted cell without it, and moves with its band edge from r²SCAN to HSE06. Counted from the valence-band top, the runs put the level (+4/+3) at 3.44 eV, the level (+3/+2) at 3.50 eV, the level (+2/0) at 3.79 eV and the level (0/−2) at 4.24 eV.", "O₂ is taken as no richer than at 1000 K and 1 bar, and all else is at 0 K. With the Fermi level less than 2.86 eV above the valence-band top its energy is below zero, so it would form until it had pushed the Fermi level back.", "The size correction reaches 2.0 eV in the first supercell, so the energy at a charge of +4 is less sure. HSE06 often makes so wide a gap too narrow, by a few tenths of an eV or, in the widest, by over 2 eV, so levels may lie further from one edge or both than is given, and one just inside the true gap may be missed. The edges' error also passes into the formation energies of charged states, and of those with a shallow or localised carrier.", "The chemical potentials rest on energies at 0 K in r²SCAN, by our DFT code, of the elements, the host and any competing phases, each relaxed within its symmetry and searched for lower magnetic states in small cells. Those phases were picked from lists of known and predicted crystals by earlier calculations and learned potentials' estimates, so one may have been missed. Unmeasured cells that seem to be only the host with a little of the guest weren't counted.", "The potentials depend on a compound of which our lists have no measured structure. If it isn't really so stable, the defect would usually cost less."], "on HSE06": ["Our DFT code then relaxed the perfect cell and eight of the defect's structures in HSE06, on the same lattice. The perfect cell's atoms moved by up to 0.01 Å, which gained 0.01 eV, and the defect's structures were given the same moves beforehand. The valence-band top and the gap of 4.94 eV are HSE06's by our DFT code for the crystal's own cell, whose atoms were relaxed likewise, but on a k-mesh and with its symmetry kept. That widened the gap by 0.02 eV.", "The study in r²SCAN has these doubts. At a charge of +3 the electron settles on La, whose empty 4f levels r²SCAN puts too low, so that charge's energy and levels aren't settled. Whether a charge more negative than +3 is stable isn't known, since that turns on an energy that this method can't give. The hybrid started only from what was supplied, and from that study's structures, so a level beside a charge of +3 isn't settled here either.", "At each structure's end our DFT code searched for a lower electronic state, with the net spin free. The atoms were held in that search, so it can miss a state that is lower only once they have moved. For the states that count it found none more than 0.03 eV lower.", "Last, this hybrid relaxed the defect straight from each supplied structure. At −1 and −2 that gave the state that counts, whose gain on relaxing is from there.", "With r²SCAN, VASP also relaxed the states that are stable or nearly so in a larger supercell, of 160 atoms whose images lie 16.1 Å apart, and corrected them likewise. That changed their energies by +0.02 eV at +4, −0.01 eV at +3, +0.03 eV at +2, −0.01 eV at +1, −0.04 eV at 0, −0.02 eV at −1 and −0.04 eV at −2. One more state was run in that cell, but at a charge of +3 in a form that isn't r²SCAN's stable one, not every run there finished and came to rest, so its energy is less sure. HSE06 wasn't run in that cell, and its energies at those charges are given the same changes. Any other charge takes the change of the nearest one that was repeated without a trapped carrier. Where its own electron is spread and not trapped, that state takes the change of the one without it.", "As the Fermi level rises through the gap, the defect's charge seems to go from +4 to +3, then +2, then 0, then −2. (+4/+3) isn't settled, and came out 3.60 eV above the valence-band top and 1.35 eV below the conduction-band bottom. (+3/+2) isn't settled, and came out 3.60 eV above the valence-band top and 1.35 eV below the conduction-band bottom. (+2/0) isn't settled, and came out 3.91 eV above the valence-band top and 1.03 eV below the conduction-band bottom. It takes more than one electron at once (negative U), and there the charge +1 lies 0.33 eV higher. (0/−2) isn't settled, and came out 4.33 eV above the valence-band top and 0.62 eV below the conduction-band bottom. It takes more than one electron at once (negative U), and there the charge −1 lies 0.14 eV higher.", "Counting from the valence-band top, the study from r²SCAN's energies, in HSE06's gap of 4.92 eV on r²SCAN's structure, has (+4/+3) at 3.44 eV; (+3/+2) at 3.50 eV; (+2/0) at 3.79 eV; (0/−2) at 4.24 eV. That study's energy at a charge of +3 isn't plain r²SCAN's, whose self-interaction tends to spread a carrier. The trapped electron's energy is taken from its orbital, as calculated in the same structure without that carrier. Not all of that study's levels are settled.", "At a charge of +2, it has 3 O at 1.69 Å, and one O atom has moved 0.9 Å towards it. At a charge of +3, with one unpaired electron and 61% of the atoms' spin on three La, it has 4 O at 1.63 Å, and 2 O atoms have moved 1.0 to 1.2 Å towards it. At a charge of +4, it has 4 O at 1.64 Å, and 2 O atoms have moved 1.1 Å towards it. At a charge of 0, it has 2 O at 1.75 Å. At a charge of −2, it has 1 O at 1.76 Å, and one O atom has moved 2.2 Å off its site.", "The defect's own relaxation in HSE06 gained 0.03 eV at +4, 0.03 eV at +3, 0.04 eV at +2, 0.02 eV at +1, 0.03 eV at 0, 0.02 eV at −1 and 0.02 eV at −2. With self-interaction taken out, the study in r²SCAN traps an electron 1.48 eV from the conduction-band bottom, at a charge of +3. Methods can differ by half an eV or more on such a carrier, even on one structure.", "The following capture's numbers are only for information, and aren't settled, since one of its two states isn't counted as stable. At a charge of 0 the defect can capture a hole from the valence-band top, which frees 3.58 eV. The atoms then move, by 2.8 amu^½ Å in mass-weighted distance, and give 0.94 eV to phonons, so the emission peaks at 2.64 eV. Of that relaxation, 0.33 eV is the correction for the cell's size, mostly for the ions' polarisation beyond it. The motion and its forces are only those within the cell. By the forces that set off that motion, the phonons' mean energy is 60 meV, and so the Huang–Rhys factor is 16. That makes the band 0.56 eV wide at half its height in the cold, and 0.62 eV at 300 K. The two states' parabolas cross 1.9 eV up, which is the classical barrier to capture without light. Any error in HSE06's gap passes into these energies. This capture is at the level (+1/0), 3.58 eV above the valence-band top and 1.36 eV below the conduction-band bottom. That isn't among the levels above, since the state at a charge of +1 misses being stable by 0.33 eV where it comes nearest. In that state, with one unpaired electron and 36% of the atoms' spin on one Si, it has 2 O at 1.68 Å.", "Much of the conduction-band bottom lies on La, whose 4f levels r²SCAN misplaces, so the defect's levels are less sure than usual. The study stops at a charge of −2, though the defect may have room for more electrons. So a level may be missing where the Fermi level is high.", "HSE06 often makes so wide a gap too narrow, by a few tenths of an eV or, in the widest, by over 2 eV, so levels may lie further from one edge or both than is given, and one just inside the true gap may be missed."], "on DD-RSH-CAM": ["Our DFT code then relaxed the perfect cell and eight of the defect's structures in DD-RSH-CAM, on the same lattice. The perfect cell's atoms moved by up to 0.01 Å, which gained 0.02 eV, and the defect's structures were given the same moves beforehand. The valence-band top and the gap of 6.22 eV are DD-RSH-CAM's by our DFT code for the crystal's own cell, whose atoms were relaxed likewise, but on a k-mesh and with its symmetry kept. That widened the gap by 0.03 eV. DD-RSH-CAM's share of exact exchange falls from 100% at short range to 25% at long range, which is the inverse of the crystal's electronic permittivity, and is half way between at 0.4 Å.", "The study in r²SCAN has these doubts. At a charge of +3 the electron settles on La, whose empty 4f levels r²SCAN puts too low, so that charge's energy and levels aren't settled. Whether a charge more negative than +3 is stable isn't known, since that turns on an energy that this method can't give. The hybrid started only from what was supplied, and from that study's structures, so a level beside a charge of +3 isn't settled here either.", "At each structure's end our DFT code searched for a lower electronic state, with the net spin free. The atoms were held in that search, so it can miss a state that is lower only once they have moved. For the states that count it found none more than 0.03 eV lower.", "Last, this hybrid relaxed the defect straight from each supplied structure. At −1 and −2 that gave the state that counts, whose gain on relaxing is from there.", "With r²SCAN, VASP also relaxed the states that are stable or nearly so in a larger supercell, of 160 atoms whose images lie 16.1 Å apart, and corrected them likewise. That changed their energies by +0.02 eV at +4, −0.01 eV at +3, +0.03 eV at +2, −0.01 eV at +1, −0.04 eV at 0, −0.02 eV at −1 and −0.04 eV at −2. One more state was run in that cell, but at a charge of +3 in a form that isn't r²SCAN's stable one, not every run there finished and came to rest, so its energy is less sure. DD-RSH-CAM wasn't run in that cell, and its energies at those charges are given the same changes. Any other charge takes the change of the nearest one that was repeated without a trapped carrier. Where its own electron is spread and not trapped, that state takes the change of the one without it.", "As the Fermi level rises through the gap, the defect's charge seems to go from +4 to +3, then +2, then 0, then −2. (+4/+3) isn't settled, and came out 4.43 eV above the valence-band top and 1.79 eV below the conduction-band bottom. (+3/+2) isn't settled, and came out 4.92 eV above the valence-band top and 1.30 eV below the conduction-band bottom. (+2/0) isn't settled, and came out 4.94 eV above the valence-band top and 1.28 eV below the conduction-band bottom. It takes more than one electron at once (negative U), and there the charge +1 lies 0.37 eV higher. (0/−2) isn't settled, and came out 5.30 eV above the valence-band top and 0.92 eV below the conduction-band bottom. It takes more than one electron at once, but there the charge −1 lies 0.10 eV higher, so near that a negative U isn't shown.", "Counting from the valence-band top, the study from r²SCAN's energies, in HSE06's gap of 4.9 eV, has (+4/+3) at 3.44 eV; (+3/+2) at 3.50 eV; (+2/0) at 3.79 eV; (0/−2) at 4.24 eV. That puts (+4/+3) 1.48 eV, (+3/+2) 1.42 eV, (+2/0) 1.13 eV and (0/−2) 0.69 eV below HSE06's conduction-band bottom. That study's energy at a charge of +3 isn't plain r²SCAN's, whose self-interaction tends to spread a carrier. The trapped electron's energy is taken from its orbital, as calculated in the same structure without that carrier. Not all of that study's levels are settled.", "At a charge of +2, it has 3 O at 1.67 Å, and one O atom has moved 1.0 Å towards it. At a charge of +3, with one unpaired electron and 71% of the atoms' spin on four La, it has 4 O at 1.62 Å, and 2 O atoms have moved 1.0 to 1.2 Å towards it. At a charge of +4, it has 4 O at 1.62 Å, and 2 O atoms have moved 1.1 Å towards it. At a charge of 0, it has 2 O at 1.72 Å. At a charge of −2, it has 1 O at 1.73 Å, and one O atom has moved 2.2 Å off its site.", "The defect's own relaxation in DD-RSH-CAM gained 0.11 eV at +4, 0.09 eV at +3, 0.11 eV at +2, 0.06 eV at +1, 0.07 eV at 0, 0.06 eV at −1 and 0.05 eV at −2. With self-interaction taken out, the study in r²SCAN traps an electron 1.48 eV from the conduction-band bottom, at a charge of +3. Methods can differ by half an eV or more on such a carrier, even on one structure.", "The following capture's numbers are only for information, and aren't settled, since its level isn't. At a charge of +3 the defect can capture a hole from the valence-band top, which frees 4.43 eV. The atoms then move, by 2.8 amu^½ Å in mass-weighted distance, and give 0.78 eV to phonons, so the emission peaks at 3.65 eV. Of that relaxation, 0.21 eV is the correction for the cell's size, mostly for the ions' polarisation beyond it. The motion and its forces are only those within the cell. By the forces that set off that motion, the phonons' mean energy is 50 meV, and so the Huang–Rhys factor is 16. That makes the band 0.46 eV wide at half its height in the cold, and 0.54 eV at 300 K. The two states' parabolas cross 4.3 eV up, which is the classical barrier to capture without light. Any error in DD-RSH-CAM's gap passes into these energies.", "Much of the conduction-band bottom lies on La, whose 4f levels r²SCAN misplaces, so the defect's levels are less sure than usual. The study stops at a charge of −2, though the defect may have room for more electrons. So a level may be missing where the Fermi level is high.", "In our tests on oxides of Zn, Cd or main-group metals, DD-RSH-CAM's gap was usually wider than the measured one, in nine of them by 0.7 eV on average. So this gap may be too wide, and levels may lie nearer one edge or both than is given."]}, "run_times": ["HSE06 single point, with a search for lower states, in our DFT code (80 atoms): 20 s on one H100.", "HSE06 relaxation, with a search for lower states, in our DFT code, 3 runs (80 to 81 atoms): 20 to 36 s each on one H100.", "HSE06 band edges of the host in our DFT code (40 atoms): 65 s on 16 vCPUs (Intel Xeon).", "HSE06 relaxation of the host's own cell in our DFT code (40 atoms): 213 s on 8 vCPUs (Intel Xeon).", "HSE06 band edges of the host in our DFT code (40 atoms): 107 s on 8 vCPUs (AMD EPYC).", "HSE06 relaxation, with a search for lower states, in our DFT code, 6 runs (81 atoms): 882 to 3,318 s each on 8 vCPUs (AMD EPYC, Intel Xeon).", "DD-RSH-CAM single point, with a search for lower states, in our DFT code, 2 runs (80 to 81 atoms): 385 to 868 s each on 8 vCPUs (AMD EPYC).", "DD-RSH-CAM relaxation, with a search for lower states, in our DFT code, 7 runs (80 to 81 atoms): 792 to 5,765 s each on 8 vCPUs (AMD EPYC, Intel Xeon).", "DD-RSH-CAM band edges of the host in our DFT code (40 atoms): 56 s on 16 vCPUs (AMD EPYC).", "DD-RSH-CAM relaxation of the host's own cell in our DFT code (40 atoms): 200 s on 8 vCPUs (AMD EPYC).", "DD-RSH-CAM band edges of the host in our DFT code (40 atoms): 292 s on 8 vCPUs (Intel Xeon).", "HSE06 single point, with a search for lower states, in our DFT code (81 atoms): 571 s on 8 vCPUs (AMD EPYC).", "DD-RSH-CAM relaxation, with a search for lower states, in our DFT code, 2 runs (81 atoms): 34 to 63 s each on one H100.", "HSE06 single point of a reference in our DFT code (2 atoms): 11 s on 8 vCPUs (AMD EPYC).", "r²SCAN single point, with a search for lower states, in our DFT code, 6 runs (80 to 81 atoms): 64 to 132 s each on 8 vCPUs (AMD EPYC).", "r²SCAN single point of a reference in our DFT code (2 atoms): 3 s on 8 vCPUs (AMD EPYC)."]}